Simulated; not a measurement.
{"material": "amorphous Ta₀.₈La₀.₂O₂.₃ on Ge", "family": "amorphous insulators on silicon, germanium and other cubic channels", "design": {"channel": "Ge", "host": "Ta", "guest": "La", "share": 0.2, "nitrogen": 0}, "what": "one cell of amorphous Ta₀.₈La₀.₂O₂.₃", "formula": "La6Ta24O69", "method": "Quenched from the melt with the learned potential PET-MAD, which also gave the vibrations, and relaxed with its cell in r²SCAN (our DFT code). The gap with vibrations is from one snapshot, so its difference from the gap at rest is noisy. A gap is at Γ. It passes over one filled level for every 20 anions, and up to as many empty ones that are spread over fewer than ten atoms. The optical permittivity is from r²SCAN in VASP.", "check_against_measurements": {"summary": "This method failed its check, against internal photoemission from one group on 12 channels and photoemission from seven groups on silicon. Between channels, a change in the insulator's conduction edge over the channel's valence edge was 0.68 eV off (root mean square), where 0.5 was allowed and predicting no change gives 0.70. A change of insulator was 0.69 eV off for electrons, against 0.64, and 0.87 for holes, against 0.92. Without silica, both were about twice as far off as predicting no change. Against internal photoemission, the conduction edges of insulators other than silica lay 0.5 eV too low on silicon, on average, and 0.5 eV too high on germanium. Barriers for holes were 0.7 eV too high on average, and Al₂O₃'s and HfO₂'s on silicon 0.9 to 2.3 eV too high. Nine of the alloy channels weren't compared, SiGe among them. The channel's gap, which the barrier for electrons subtracts, is unchecked, as are the density, the permittivity and the bonds.", "properties": {}}, "caveats": ["By our own rule, a cell is partly crystallised if its cations' strongest Bragg peak is over half a perfect crystal's. Glassy ones have 0.15 to 0.4 of it, and some lie between.", "The hybrid's gaps of these glasses can miss those of real films by about 2 eV either way. Silica's is 9.9 eV against a measured 8.9 (Afanas'ev and Stesmans, 2000)."], "quench_ps": 14.4, "partly_crystallised": false, "density_g_cm3": 6.577, "optical_permittivity_zz": 3.782, "gap_ev": {"r2scan": 4.104, "hse06": 5.175, "dielectric_dependent_pbe0": 6.077, "dielectric_dependent_pbe0_with_vibrations": 5.809}, "cations": {"La": {"anions_around": 7.333, "median_bond_angstrom": 2.544}, "Ta": {"anions_around": 5.542, "median_bond_angstrom": 1.957}}, "largest_force_left_ev_angstrom": 0.041, "structure_from_learned_potential": {"lattice_angstrom": [[11.622, 0.0, 0.0], [0.0, 11.622, 0.0], [0.0, 0.0, 11.622]], "sites_fractional": [["O", 0.3335, 0.6141, 0.4731], ["O", 0.3472, 0.8746, 0.9092], ["O", 0.2149, 0.6025, 0.2796], ["La", 0.6498, 0.0553, 0.45], ["La", 0.7069, 0.307, 0.9986], ["O", 0.2196, 0.39, 0.2636], ["Ta", 0.8286, 0.0244, 0.2221], ["Ta", 0.3177, 0.4962, 0.3657], ["O", 0.226, 0.9966, 0.0401], ["O", 0.1776, 0.7249, 0.6706], ["Ta", 0.3164, 0.716, 0.9501], ["O", 0.1423, 0.474, 0.4475], ["O", 0.7443, 0.4978, 0.5857], ["Ta", 0.3462, 0.9813, 0.2928], ["O", 0.0401, 0.7331, 0.2844], ["O", 0.1522, 0.1579, 0.862], ["O", 0.8649, 0.1242, 0.3383], ["O", 0.8742, 0.889, 0.3056], ["O", 0.4271, 0.9649, 0.15], ["O", 0.4758, 0.5674, 0.6512], ["Ta", 0.4556, 0.2987, 0.577], ["Ta", 0.0613, 0.476, 0.2909], ["O", 0.4548, 0.5102, 0.2812], ["O", 0.7534, 0.9755, 0.8422], ["O", 0.6163, 0.5909, 0.1245], ["O", 0.2537, 0.7622, 0.1078], ["O", 0.1097, 0.3238, 0.7106], ["O", 0.6057, 0.5103, 0.8669], ["Ta", 0.4977, 0.7891, 0.4438], ["O", 0.4136, 0.7863, 0.5839], ["Ta", 0.39, 0.0062, 0.9896], ["O", 0.4883, 0.7178, 0.9952], ["La", 0.614, 0.8305, 0.1194], ["O", 0.3496, 0.5535, 0.0132], ["La", 0.2826, 0.3603, 0.066], ["Ta", 0.6081, 0.5893, 0.3], ["Ta", 0.5186, 0.5454, 0.0037], ["O", 0.5136, 0.3899, 0.0502], ["O", 0.5305, 0.7482, 0.2773], ["Ta", 0.8881, 0.7333, 0.3508], ["O", 0.3281, 0.806, 0.3497], ["O", 0.7507, 0.6844, 0.2789], ["Ta", 0.3245, 0.6555, 0.6412], ["Ta", 0.3072, 0.2038, 0.8239], ["Ta", 0.0942, 0.0807, 0.0173], ["Ta", 0.961, 0.4811, 0.9919], ["O", 0.347, 0.216, 0.6651], ["O", 0.877, 0.748, 0.5039], ["O", 0.9929, 0.338, 0.2919], ["O", 0.3057, 0.1301, 0.3112], ["O", 0.7744, 0.2718, 0.4801], ["O", 0.0825, 0.3779, 0.9439], ["O", 0.0008, 0.9583, 0.9351], ["O", 0.9192, 0.1989, 0.7037], ["O", 0.9443, 0.1644, 0.9404], ["O", 0.0454, 0.5192, 0.1314], ["Ta", 0.0993, 0.4492, 0.6077], ["La", 0.1002, 0.1612, 0.2992], ["O", 0.3583, 0.664, 0.8032], ["O", 0.0508, 0.1504, 0.4916], ["Ta", 0.5969, 0.0525, 0.8153], ["O", 0.8812, 0.3779, 0.861], ["O", 0.5732, 0.6354, 0.4517], ["O", 0.8262, 0.4422, 0.0673], ["O", 0.1415, 0.2109, 0.1017], ["O", 0.6373, 0.852, 0.487], ["O", 0.8075, 0.8988, 0.074], ["O", 0.1839, 0.939, 0.2723], ["O", 0.9578, 0.6102, 0.8996], ["O", 0.3218, 0.3506, 0.8619], ["O", 0.3674, 0.38, 0.4709], ["O", 0.465, 0.9606, 0.4029], ["O", 0.5236, 0.1978, 0.484], ["O", 0.9513, 0.8085, 0.7486], ["O", 0.5572, 0.9786, 0.969], ["O", 0.8293, 0.0379, 0.5559], ["O", 0.2445, 0.5048, 0.6507], ["Ta", 0.6195, 0.5386, 0.7006], ["Ta", 0.8156, 0.4298, 0.4637], ["O", 0.7035, 0.461, 0.3436], ["O", 0.6787, 0.6838, 0.7143], ["O", 0.5708, 0.3663, 0.6619], ["O", 0.7771, 0.1196, 0.0751], ["Ta", 0.8518, 0.0092, 0.9658], ["O", 0.6719, 0.9959, 0.25], ["Ta", 0.1992, 0.7666, 0.2548], ["Ta", 0.9992, 0.2731, 0.8276], ["O", 0.0133, 0.5632, 0.678], ["La", 0.7766, 0.8476, 0.6508], ["O", 0.3565, 0.1712, 0.9895], ["O", 0.9568, 0.3715, 0.538], ["O", 0.988, 0.0473, 0.1429], ["O", 0.647, 0.1974, 0.8418], ["Ta", 0.9053, 0.1776, 0.5421], ["O", 0.9245, 0.5445, 0.3728], ["O", 0.6113, 0.0103, 0.6653], ["O", 0.4259, 0.0728, 0.8216], ["Ta", 0.0507, 0.6951, 0.7784], ["O", 0.1586, 0.7158, 0.9016]]}, "structure_after_r2scan": {"lattice_angstrom": [[11.291, -0.105, 0.113], [-0.105, 11.86, 0.005], [0.113, 0.005, 11.843]], "sites_fractional": [["O", 0.3343, 0.6074, 0.4721], ["O", 0.3558, 0.8735, 0.9218], ["O", 0.2233, 0.5905, 0.2742], ["La", 0.652, 0.0565, 0.4441], ["La", 0.7039, 0.2973, 0.9933], ["O", 0.1996, 0.3861, 0.2759], ["Ta", 0.8261, 0.0163, 0.2126], ["Ta", 0.3122, 0.4873, 0.3758], ["O", 0.2253, 0.0032, 0.0371], ["O", 0.1784, 0.7219, 0.6743], ["Ta", 0.3273, 0.7171, 0.9434], ["O", 0.1332, 0.4884, 0.4533], ["O", 0.7435, 0.4928, 0.5703], ["Ta", 0.3312, 0.975, 0.2937], ["O", 0.0423, 0.6982, 0.281], ["O", 0.1547, 0.1696, 0.8667], ["O", 0.851, 0.1196, 0.3232], ["O", 0.8915, 0.8838, 0.2864], ["O", 0.4229, 0.9724, 0.1553], ["O", 0.4827, 0.5696, 0.6469], ["Ta", 0.4539, 0.2956, 0.5798], ["Ta", 0.0549, 0.5025, 0.2975], ["O", 0.4531, 0.4992, 0.286], ["O", 0.7565, 0.9705, 0.8342], ["O", 0.6165, 0.5937, 0.1242], ["O", 0.2735, 0.7473, 0.1062], ["O", 0.1083, 0.3343, 0.7152], ["O", 0.6169, 0.5101, 0.8596], ["Ta", 0.4988, 0.791, 0.4341], ["O", 0.4126, 0.7833, 0.573], ["Ta", 0.3945, 0.0094, 0.9966], ["O", 0.5061, 0.7132, 0.9785], ["La", 0.6146, 0.8207, 0.1154], ["O", 0.3585, 0.5544, 0.0031], ["La", 0.2881, 0.371, 0.071], ["Ta", 0.6051, 0.5858, 0.2976], ["Ta", 0.5307, 0.5461, 0.9964], ["O", 0.5191, 0.3931, 0.0458], ["O", 0.5229, 0.7421, 0.2721], ["Ta", 0.8883, 0.7383, 0.3489], ["O", 0.3205, 0.8022, 0.3514], ["O", 0.7506, 0.6856, 0.2782], ["Ta", 0.3287, 0.6545, 0.6394], ["Ta", 0.3174, 0.207, 0.8363], ["Ta", 0.0941, 0.0913, 0.0222], ["Ta", 0.9568, 0.4794, 0.9952], ["O", 0.3516, 0.2141, 0.678], ["O", 0.8833, 0.7687, 0.4973], ["O", 0.9612, 0.3693, 0.3201], ["O", 0.2765, 0.1143, 0.3208], ["O", 0.7762, 0.2665, 0.4774], ["O", 0.0841, 0.3824, 0.9494], ["O", 0.0056, 0.9706, 0.9331], ["O", 0.9196, 0.1982, 0.7179], ["O", 0.9417, 0.1696, 0.9475], ["O", 0.0384, 0.512, 0.136], ["Ta", 0.0921, 0.4563, 0.6131], ["La", 0.0786, 0.1959, 0.2975], ["O", 0.3665, 0.6737, 0.7955], ["O", 0.0431, 0.1661, 0.4881], ["Ta", 0.5973, 0.0449, 0.8116], ["O", 0.8807, 0.3786, 0.8665], ["O", 0.5744, 0.6394, 0.4437], ["O", 0.8169, 0.4347, 0.0684], ["O", 0.1475, 0.2208, 0.1016], ["O", 0.6408, 0.8556, 0.4781], ["O", 0.811, 0.8984, 0.0647], ["O", 0.1756, 0.9135, 0.2525], ["O", 0.9567, 0.6091, 0.9087], ["O", 0.3322, 0.3522, 0.8715], ["O", 0.3585, 0.3717, 0.477], ["O", 0.4594, 0.9572, 0.396], ["O", 0.5224, 0.1941, 0.4896], ["O", 0.9504, 0.8064, 0.7567], ["O", 0.5639, 0.978, 0.97], ["O", 0.8274, 0.0476, 0.5579], ["O", 0.2455, 0.5076, 0.6514], ["Ta", 0.6293, 0.5364, 0.6932], ["Ta", 0.8198, 0.424, 0.4493], ["O", 0.6996, 0.4597, 0.3405], ["O", 0.6931, 0.6783, 0.704], ["O", 0.5696, 0.3667, 0.6608], ["O", 0.7728, 0.11, 0.0743], ["Ta", 0.8498, 0.0101, 0.9582], ["O", 0.6704, 0.9747, 0.2506], ["Ta", 0.2052, 0.7537, 0.2464], ["Ta", 0.0037, 0.2774, 0.8336], ["O", 0.0068, 0.5656, 0.6878], ["La", 0.7785, 0.851, 0.6469], ["O", 0.372, 0.1746, 0.9951], ["O", 0.9508, 0.3741, 0.5528], ["O", 0.9951, 0.0554, 0.1476], ["O", 0.6495, 0.1883, 0.835], ["Ta", 0.9017, 0.1886, 0.5585], ["O", 0.9163, 0.5603, 0.3877], ["O", 0.6086, 0.0008, 0.6648], ["O", 0.4237, 0.0669, 0.8285], ["Ta", 0.0498, 0.695, 0.7848], ["O", 0.1639, 0.7156, 0.9023]]}, "run_times": ["r²SCAN and HSE06 on the channel's crystal in our DFT code (8 atoms): 44 s on 16 vCPUs (Intel Xeon).", "melt, quench and vibrations of the glass with PET-MAD, 6 runs (99 atoms): 1,501 to 2,446 s each on 4 vCPUs (AMD EPYC).", "r²SCAN relaxation of the glass in our DFT code, 6 runs (99 atoms): 170 to 598 s each on 16 vCPUs (AMD EPYC, Intel Xeon).", "levels of the glass in our DFT code, once with HSE06 and twice with dielectric-dependent PBE0, 6 runs (99 atoms): 294 to 474 s each on 16 vCPUs (AMD EPYC, Intel Xeon).", "melt and quench of the insulator on the channel with PET-MAD, 10 runs (223 atoms): 635 to 1,416 s each on 16 vCPUs (AMD EPYC, Intel Xeon).", "r²SCAN relaxation of the stack in our DFT code, 10 runs (223 atoms): 253 to 836 s each on 16 vCPUs (AMD EPYC, Intel Xeon)."]}